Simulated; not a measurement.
{"formula": "ScCrRh4Ga2", "space_group": "P4/mmm", "property": "altermagnetism and spin splitting", "method": {"name": "r²SCAN", "program": "dft", "known_error": "Its classing of a given order agreed with a second analysis for all 137 antiferromagnets in our tests, so it is as sure as the calculated order and structure."}, "notes": ["In the calculated order, spins are opposed in half of the Cr–Cr pairs at 4.32 Å and in all at 6.09 Å. The real crystal's pattern can be another.", "The remaining notes are on the crystal's structure and ground state.", "r²SCAN can give a metal moments that are too large, or that the real one lacks, and can choose the wrong order."], "values": {"is_altermagnet": false, "largest_spin_moment_within_a_sphere_μB": 2.95}, "structure": {"cell": {"a": 4.318, "c": 6.088}, "sites": [["Sc", "1a", 0, 0, 0], ["Cr", "1d", 0.5, 0.5, 0.5], ["Rh", "4i", 0, 0.5, 0.2595], ["Ga", "1b", 0, 0, 0.5], ["Ga", "1c", 0.5, 0.5, 0]], "relaxed_in": "r²SCAN", "starting_structure": "a calculated one from the Open Quantum Materials Database"}, "ground_state": {"method": "r²SCAN", "program": "dft", "energy_above_hull_meV_per_atom": 0, "magnetic_order": "antiferromagnetic"}, "notes_on_the_results": {"notes": ["It isn't an altermagnet, since a translation takes one spin's atoms to the other's, which makes the two spins' bands the same at every k-point. None of the orders that were searched is one."]}}